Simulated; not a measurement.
{"formula": "Dy2NiSn6", "space_group": "Cmmm", "property": "surface energy and work function", "of": {"face": "(0 0 1)", "termination": "half a plane of Dy2Sn2, with NiSn4 at 2.19 Å beneath it as cut"}, "method": {"name": "r²SCAN on a slab", "program": "our DFT code", "known_error": "In our r²SCAN tests, work functions were 0.2 eV too low on average and up to 0.7 (37 faces of 16 crystals), and five elements' mean surface energies within 21% of measurement; compounds' are untested."}, "notes": ["The slab has no spin, so any moment that Ni would take up at the face is left out.", "The surface stress is rough: in our test on one face of a metal, it went from 0.8 to 1.9 N/m with the mesh and the thickness.", "The cut leaves half of one plane on each side, and a face that ends in a whole plane can have very different values.", "The cut breaks 16.2 Dy–Sn (3.16 to 3.47 Å), 10.1 Sn–Sn (3.08 to 3.11 Å) and 4.1 Ni–Sn (2.69 Å) bonds per nm², for the two new faces together.", "The slab is bare and stoichiometric. A learned potential (PET-OMat) chose its cut and starting positions, from which r²SCAN relaxed it. A reconstruction may have been missed, and no other thickness was tried.", "The values leave out spin–orbit coupling.", "The remaining notes are on the crystal's structure and ground state.", "Dy is calculated as trivalent, with its 4f electrons held in the core, so their moment and levels are left out. Its PAW file is pslibrary's, regenerated with an added f projector that was set by agreement with VASP.", "The ground state's values with spin–orbit coupling are our DFT code's without it, plus the changes that VASP finds in r²SCAN, since our DFT code can't add it with our PAW files that hold 4f electrons in the core."], "structure": {"cell": {"a": 4.325, "b": 22.806, "c": 4.384}, "sites": [["Dy", "4i", 0, 0.1755, 0], ["Ni", "2c", 0.5, 0, 0.5], ["Sn", "4i", 0, 0.4318, 0], ["Sn", "4j", 0, 0.0688, 0.5], ["Sn", "4j", 0, 0.2934, 0.5]], "relaxed_in": "r²SCAN", "starting_structure": "a calculated one from the Materials Project", "slab": {"atoms": 27, "thickness_A": 13.2, "surface_cell": {"a": 4.32, "b": 11.61, "gamma": 100.7}}}, "values": {"surface_energy_J_per_m2": 1.11, "work_function_eV": 3.38, "tensile_surface_stress_averaged_over_directions_N_per_m": 0.7, "outer_atoms_move_out_from_slab_middle_A": {"Dy": -0.28, "Sn": -0.12}}, "ground_state": {"method": "r²SCAN", "program": "our DFT code", "energy_above_hull_meV_per_atom": 0, "magnetic_order_without_4f_moments": "none"}, "notes_on_the_results": {"notes": ["Another cut of this face gives 1.08 J/m², as the mean of its two sides."]}, "run_times": {"this_property": ["The learned potential PET-OMat, first guess at the structure, which DFT may not use (9 atoms): 6 s on 4 vCPUs (AMD EPYC).", "The learned potential PET-OMat, screening and relaxations of candidate slabs, 3 runs (at most 112 atoms): from 23 s (1 face) to 3.5 min (14 faces) on 16 vCPUs (AMD EPYC), summing to 4.7 min.", "Our DFT code, r²SCAN relaxation in a fixed cell, 5 runs (cell with vacuum): from 13 s (9 atoms, 81 k-points, 4 steps) to 74 s (27 atoms, 36 k-points, 7 steps) on 16 vCPUs (AMD EPYC), summing to 4.7 min.", "Our DFT code, r²SCAN single point (9 atoms, 169 k-points, cell with vacuum): 51 s on 4 vCPUs (AMD EPYC).", "Our DFT code, r²SCAN single point, 7 runs: from 22 s (9 atoms, 975 k-points) to 90 s (27 atoms, 65 k-points, cell with vacuum) on 16 vCPUs (AMD EPYC), summing to 5.0 min.", "Together these used 3.9 vCPU-hours.", "These runs were for 5 cuts of its faces together."]}}